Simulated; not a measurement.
{"formula": "Sr3Ga2Si2", "space_group": "Immm", "property": "plasma frequency and Fermi velocity", "method": {"name": "r²SCAN", "program": "The DFT code and BoltzTraP2 26.3.1", "known_error": "In our tests on 28 metals, its plasma frequencies missed the measured ones by 13% in the median and were mostly too high, most of all in the magnets Fe and FeSn, at 1.7 and 2.6 times the measured."}, "notes": ["BoltzTraP2 interpolated the bands from 214 irreducible k-points. The sums over the Fermi surface are at 300 K, without spin–orbit coupling. The plasma frequency is Drude's, unscreened. All electrons are taken to have one mean free path λ, which isn't calculated. Correlations that make electrons heavier are left out."], "values": {"plasma_frequency_eV": 2.48, "rms_fermi_velocity_1e5_m_per_s": 4.77, "resistivity_times_mean_free_path_1e-16_ohm_m2": 40.0, "lowest_plasma_frequency_eV": 1.0, "highest_plasma_frequency_eV": 3.22, "resistivity_times_mean_free_path_along_best_axis_1e-16_ohm_m2": 23.2, "resistivity_times_mean_free_path_along_worst_axis_1e-16_ohm_m2": 251}, "structure": {"cell": {"a": 4.162, "b": 4.788, "c": 18.932}, "sites": [["Sr", "2a", 0, 0, 0], ["Sr", "4j", 0.5, 0, 0.1833], ["Ga", "4i", 0, 0, 0.4353], ["Si", "4j", 0.5, 0, 0.3629]], "relaxed_in": "r²SCAN", "starting_structure": "a calculated one, made by putting other elements into a structure from the Materials Project or the Crystallography Open Database and relaxing it with the learned potential PET-OMat"}, "ground_state": {"method": "r²SCAN", "program": "dft", "energy_above_hull_meV_per_atom": 0, "magnetic_order": "none"}, "notes_on_the_results": {"notes": ["The plasma frequency is 3.22 eV along a, 2.66 along b and 1.00 along c, with a root mean square of 2.48. On their own k-mesh, these sums have 0.28 states per eV and atom at the Fermi level.", "The resistivity times λ is 23.2 × 10⁻¹⁶ Ω m² along a, 35.9 along b and 251 along c, with a harmonic mean of 40.0."]}, "run_times": {"this_property": ["r²SCAN single point with band energies (7 atoms, 288 k-points, bands at 76 k-points): 23 s on 4 vCPUs (AMD EPYC).", "r²SCAN single point with band energies, 2 runs (7 atoms, 288 k-points): 9 s (bands at 214 k-points) and 15 s (bands at 320 k-points) on 16 vCPUs (AMD EPYC).", "BoltzTraP2, band interpolation and Boltzmann transport, 2 runs (7 atoms, 3 bands): 2 s (76 irreducible k-points) and 2 s (214 irreducible k-points) on 4 vCPUs (Intel Xeon).", "Together these used 8.2 vCPU-minutes."]}}